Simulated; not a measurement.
{"formula": "La2CuBi4", "space_group": "P-4m2", "property": "optical response and colour of a metal", "method": {"name": "r²SCAN+rVV10", "program": "dft", "known_error": "In our tests on 21 metals, its reflectance near 633 nm missed the measured one by 4 percentage points in the median, but by 19 to 28 in copper, TiN and AuAl₂, and in an earlier test by 38 in VN."}, "notes": ["The spectrum is that of independent particles, without local fields or spin–orbit coupling. The free electrons' damping isn't calculated, but taken as 0.1 eV. The transitions between bands are smeared by 0.1 eV, and their lifetimes, which would smooth peaks and dips, are left out.", "A reflectance is a flat surface's at normal incidence, and the colour is that of its mirror reflection in daylight. They and ε are means over polarisations. The film is free-standing and has that mean ε, and the sunlight is AM1.5G. The sphere is far smaller than the wavelength, and a value for a range is a mean over photon energy. The dip is the lowest clear local minimum from 390 to 750 nm, and its place is only rough.", "r²SCAN+rVV10 misplaces the f levels of La, so the transitions from or to them are unreliable.", "The lowest plasmon is taken as the first energy at which ε₁ rises through zero with an ε₂ under 2, or under 5 if that zero is sharp. The strongest peak of energy loss can lie far higher. Over 8 eV ε₁ often grazes zero, so the plasmon can be many eV wide, and another zero could have counted. Its energy hasn't been tested against measurement."], "structure": {"cell": {"a": 4.572, "c": 9.888}, "sites": [["La", "2g", 0, 0.5, 0.2305], ["Cu", "1a", 0, 0, 0], ["Bi", "1c", 0.5, 0.5, 0.5], ["Bi", "1d", 0, 0, 0.5], ["Bi", "2g", 0, 0.5, 0.8606]], "relaxed_in": "r²SCAN+rVV10", "starting_structure": "a calculated one, made by putting other elements into a structure from the Materials Project or the Crystallography Open Database and relaxing it with the learned potential PET-OMat"}, "values": {"unscreened_plasma_energy_of_free_electrons_eV": 4.87, "least_unscreened_plasma_energy_over_polarisations_eV": 1.84, "polarisation_of_plasmon_and_onset": "across c", "lowest_plasmon_eV": 12.84, "interband_onset_eV": null, "reflectance_percent": {"450 nm": 43, "550 nm": 42, "633 nm": 42, "650 nm": 43}, "permittivity_at_633_nm": {"ε1": 4.0, "ε2": 11}, "dip_in_reflectance": {"wavelength_nm": 580, "reflectance_percent": 41}, "interband_ε2": {"0.5 eV": 41, "0.75 eV": 31, "1 eV": 19, "1.25 eV": 11, "1.5 eV": 7.9, "2 eV": 11, "3 eV": 15, "5 eV": 8.2}, "colour_CIELAB": {"L*": 71, "a*": 0, "b*": -2, "C*": 2}, "sunlight_absorbed_by_an_opaque_piece_percent": 44, "daylight_through_a_10_nm_film_percent": 35, "width_of_hyperbolic_range_eV": 0.21, "absorption_of_a_small_sphere_in_water_um2_per_um3": {"400 to 700 nm": 16, "700 to 1350 nm": 7.9}, "mean_interband_ε2_from_800_to_2500_nm": 20}, "ground_state": {"method": "r²SCAN+rVV10", "program": "dft", "energy_above_hull_meV_per_atom": 10, "magnetic_order": "none"}, "notes_on_the_results": {"notes": ["The free electrons' plasma energy is 4.87 eV (5.8 across c and 1.8 along c). The plasmon is given for light polarised across c, where the crystal conducts best. That polarisation's ε₁ first rises through zero at 2.00 eV, but with an ε₂ of 9.8 that is too damped to count as a plasmon. The lowest zero that is sharp, or has little loss, is the plasmon at 12.84 eV.", "Up to 8 eV, the mean ε₂ of the transitions between bands has local peaks of 16 at 3.2 eV and 5.4 at 6.7 eV. For light polarised across c, the ε₂ of the transitions between bands is already over 1 at 0.3 eV, the lowest energy that is looked at, so no onset is given. A clear window, in which it stays under 1 just above the plasmon, is looked for only where the plasmon lies under 5 eV.", "At 633 nm, by axis, ε is −0.34 + 9.9i across c and 13 + 12i along c.", "Between 0.5 and 5 eV, a small sphere of it in water absorbs with its most prominent peak at 1.69 eV, where its cross-section for each volume is 17 μm² per μm³ and ε is −3.9 + 7.9i for the polarisation that absorbs most. By 5 eV that cross-section has risen further, to 64. The sphere's plasmon needs ε₁ near −3.5 and a small ε₂.", "From 0.47 eV to 0.68 eV the crystal is hyperbolic: ε₁ is negative for one polarisation and positive for another, and in both larger in size than ε₂. The loss matters least at 0.56 eV, where ε is −109 + 68i across c and 23 + 20i along c. Its lower end is set by the positive ε₁, and just beyond it ε is 17 + 18i along c. Its upper end is set by the positive ε₁, and just beyond it ε is 26 + 27i along c."]}, "run_times": {"this_property": ["r²SCAN+rVV10 single point with independent-particle optics (7 atoms, 294 k-points, 81 empty bands, k·p interpolation between the k-points): 42 min on 4 vCPUs (AMD EPYC)."]}}